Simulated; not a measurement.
{"formula": "InTaO4", "space_group": "P2/c", "property": "point defect", "of": {"defect": "interstitial H"}, "method": {"name": "r²SCAN supercell at one k-point, searched from several starting structures in PBEsol, corrected for its size, and set against HSE06's band edges", "program": "VASP 6.6.1, with our DFT code for the band edges and the permittivity, and pydefect 0.10.1 for the correction", "known_error": "This sort of defect wasn't checked systematically, but donors' levels deeper than 0.1 eV were 0.4 eV from measured ones on average, and anion vacancies' 0.6 eV; formation energies were 0.5 eV off for Schottky and Frenkel pairs, nearly all in halides, and a like calculation of neutral oxygen vacancies was 0.8 eV off."}, "notes": ["Charges from +1 to −1 were calculated, in a supercell of 96 atoms whose images lie 11.3 Å apart. There, at one mean-value k-point, away from Γ, VASP relaxed twelve defect structures with PBEsol, and then, with r²SCAN, the best at each charge that the defect held. A relaxation stops, often at its first step in the second functional, once it is predicted to gain under 4 meV more in the first or 8 meV in the second, and that gain is counted. One that runs out of steps may have up to 50 meV left. The size correction (after Kumagai and Oba) uses a static permittivity of 15 to 21 by axis.", "The remaining notes are on the crystal's structure and ground state.", "In a wide-gap oxide of Ti, V, Nb, Ta, Mo or W, the gap in r²SCAN is typically 0 to 15% below the measured edge of absorption, by our tests."], "caution": "Some of these results are doubtful; see the notes after them.", "structure": {"cell": {"a": 4.842, "b": 5.799, "c": 5.168, "beta": 91.31}, "sites": [["In", "2e", 0, 0.1771, 0.25], ["Ta", "2f", 0.5, 0.6732, 0.25], ["O", "4g", 0.2404, 0.1202, 0.5993], ["O", "4g", 0.2856, 0.397, 0.0633]], "relaxed_in": "r²SCAN", "starting_structure": "a measured one from the Crystallography Open Database"}, "values": {"host_band_gap_eV": 5.3, "stable_charges": [1, 0, -1], "transition_levels": [{"charges": "+1/0", "above_valence_band_eV": 4.58, "below_conduction_band_eV": 0.72, "kind": "electron localised at the defect"}, {"charges": "0/-1", "above_valence_band_eV": null, "below_conduction_band_eV": null}], "formation_energy_with_fermi_level_at_valence_band_top_eV": {"+1": -2.34, "0": 2.23, "-1": 7.19}, "formation_energy_with_fermi_level_in_mid_gap_eV": 0.31, "growth_for_these_energies": {"favours_the_defect": "most", "chemical_potentials_from_elements_at_0_K_eV": {"H": -0.71}, "in_equilibrium_with": ["H₂ gas at 1000 K and 1 bar"]}, "unpaired_electrons": {"+1": 0, "0": 1, "-1": 0}, "capture_of_a_carrier": {"charge_before": 0, "captures": "hole", "zero_phonon_line_eV": 4.58, "relaxation_energy_eV": 0.93, "mean_phonon_energy_meV": 77, "huang_rhys_factor": 12.2, "classical_barrier_to_nonradiative_capture_eV": 3.56, "emission_peak_if_radiative_eV": 3.64, "emission_width_at_300_K_eV": 0.66}}, "ground_state": {"method": "r²SCAN", "program": "our DFT code", "energy_above_hull_meV_per_atom": 0, "magnetic_order": "none"}, "notes_on_the_results": {"notes": ["Aligned by the mean electrostatic potential, HSE06's valence-band top lies 0.74 eV below r²SCAN's, and its conduction-band bottom 0.31 eV above r²SCAN's, whose gap is 4.25 eV with the supercell's settings. These values leave out spin–orbit coupling, which hardly changes the ground state's gap. Unless it is said below, a deep level stays put while those edges move, so its depth changes by that edge's shift.", "At the level (+1/0) the electron is localised on a single Ta (one with 6 O neighbours). Its energy is taken from the orbital that it fills, in the distorted cell with that orbital empty, since r²SCAN would spread it out, and moves with the conduction-band bottom from r²SCAN to HSE06. The level (0/−1) isn't settled, since if the localised electron comes out too deep, it comes out too near the conduction band. The crossing (+1/−1) doesn't depend on that, and lies 4.77 eV above the valence-band top.", "At a charge of +1, it has 1 O at 1.02 Å. At a charge of −1, it has 2 Ta at 1.93 Å and 4 O at 1.99 to 2.20 Å, and one O atom has moved 0.7 Å away from it. At a charge of 0 the defect has the localised electron. 67% of its orbital is on one Ta, with 6% on another Ta nearby. The first Ta's 6 bonds to O, of 1.88 to 2.10 Å, lengthen by between 0.00 and 0.11 Å.", "At a charge of 0 the defect can capture a hole from the valence-band top, which frees 4.58 eV. The atoms then move, by 2.0 amu^½ Å in mass-weighted distance, and give 0.93 eV to phonons, so the emission peaks at 3.64 eV. Of that relaxation, 0.31 eV is the correction for the cell's size, mostly for the ions' polarisation beyond it. The motion and its forces are only those within the cell. By the forces that set off that motion, the phonons' mean energy is 77 meV, and so the Huang–Rhys factor is 12. That makes the band 0.63 eV wide at half its height in the cold, and 0.66 eV at 300 K. The two states' parabolas cross 3.6 eV up, which is the classical barrier to capture without light. Any error in HSE06's gap passes into these energies. Stiff modes rule the phonons' mean energy, so the Huang–Rhys factor is a lower bound. The hole is taken from its band's edge, though by this method it first traps itself in this crystal, by 0.60 eV, which would lower the zero-phonon line by as much. In our tests in GaN, this method's emission peaks were 0.15 to 0.9 eV too low.", "These numbers aren't settled, and are only for information. Counted from the valence-band top, the runs put the level (0/−1) at 4.96 eV.", "H₂ is taken as no richer than at 1000 K and 1 bar, and all else is at 0 K. Steam and hydrogen's other gaseous compounds are counted only as solids at 0 K, so in a crystal that hydrogen reduces easily the true formation energy is higher. With the Fermi level less than 2.34 eV above the valence-band top its energy is below zero, so it would form until it had pushed the Fermi level back.", "The charge 0 is stable by only 0.19 eV, which is within this method's error, so it may not be stable at all. Only its likeliest places were calculated, so a lower one may have been missed. Only the nearest neighbours are listed, so longer bonds may be left out. In such a compound of Ta, HSE06's gap may be too wide as well as too narrow, and the levels' depths err with it. The edges' error also passes into the formation energies of charged states, and of those with a shallow or localised carrier."]}, "run_times": {"this_property": ["Our DFT code, r²SCAN single point (12 atoms, 72 k-points): 6 s on 4 vCPUs (AMD EPYC 9R45).", "Our DFT code, HSE06 single point with band energies (12 atoms, 36 k-points, bands at 8 k-points): 49 s on 16 vCPUs (AMD EPYC).", "Our DFT code, r²SCAN single point with band energies (12 atoms, 128 k-points, bands at 4 k-points): 11 s on 4 vCPUs (AMD EPYC).", "Our DFT code, r²SCAN DFPT Γ-point phonons, permittivity and Born charges with their ground state (12 atoms, 72 k-points, further k-points of its own for the field's response): 18 s on 16 vCPUs (AMD EPYC).", "pydefect, finite-size charge corrections, 20 runs: 2 to 5 s each on 4 vCPUs (AMD EPYC), summing to 50 s.", "Its runs, timed or not, include those on the perfect crystal, and any on an element, but not those behind its hull of competing phases."]}}